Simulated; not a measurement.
{"formula": "Y3HfFe8", "space_group": "R3m", "property": "relaxed structure and formation energy", "method": {"name": "r²SCAN", "program": "dft", "known_error": "On magnetic metals in our tests, it missed measured formation enthalpies by 0.08 eV per atom and volumes by 2% on average. Its competing phases and elements may have used any of our builds. Put on one zero, their energies agreed within 0.13 meV per atom in nine of ten, but about one magnetic run in fifty ended in another state."}, "notes": ["A learned potential took the relaxation's first steps, and DFT finished it. No distortion of lower symmetry was looked for, except any that an order of spins or orbitals brings, so the crystal may be unstable against one.", "The values with spin–orbit coupling rest on a further run, with no atom moved and the spins started along c. All the others leave it out.", "The hull is built from a list of measured and predicted phases of these elements, in the same method. Most of those were relaxed by a learned potential and then loosely by DFT, which in a few left the potential's cell as it was.", "In our tests the cohesive energies of 22 transition metals missed by 0.4 eV per atom on average, and a compound carries its elements' errors in proportion.", "The states at the Fermi level are averaged over about 0.1 eV.", "A label such as Y1 counts that element's sites, in the structure's order.", "The formation energy is relative to hcp Y (ferromagnetic in r²SCAN, unlike the real metal; the moments lower that metal by about 40 meV per Y atom), hcp Hf and ferromagnetic bcc Fe.", "Our list of phases has no other structure of this formula, so none was compared.", "r²SCAN puts the magnetic metals Cr, Fe and Co too low in energy beside many of their compounds, so one that has been made can seem unstable, most of all where that element is among its competing phases. In our tests, the formation energies of CoSb, Co₂P, Zr₂Co, HfCo₂, FeGe, FeSi and Cr₃Si lay about 0.1 to 0.2 eV per atom above measured ones, but those of Pt's alloys with Cr or Fe (CrPt₃, FePt, FePt₃ and Fe₃Pt) lay about as far below.", "r²SCAN can give a metal moments that are too large, or that the real one lacks, and can choose the wrong order."], "values": {"formation_energy_eV_per_atom": -0.02, "energy_above_hull_meV_per_atom": 55, "cohesive_energy_eV_per_atom": 4.69, "band_gap_eV": 0.0, "states_at_fermi_level_per_eV_per_atom": 0.62, "unenhanced_sommerfeld_coefficient_mJ_per_K2_per_mol_of_atoms": 1.45, "density_g_per_cm3": 7.71, "volume_Å3_per_atom": 16.0, "magnetic_order": "ferrimagnetic", "kind_of_order_is_decided_in_this_method": true, "net_moment_μB_per_formula_unit": 14.11, "formation_energy_with_spin_orbit_eV_per_atom": -0.021, "band_gap_with_spin_orbit_eV": 0.0, "states_at_fermi_level_with_spin_orbit_per_eV_per_atom": 0.58, "dimensions_of_bonding": 3, "is_polar": true, "nearest_neighbours_Å": {"Fe–Fe": 2.53, "Hf–Fe": 2.95, "Y–Fe": 2.96}, "neighbours": {"Y1": "12 Fe (3 at 2.96, 6 at 2.99 and 3 at 3.01 Å), 3 Hf at 3.14 Å and 1 Y at 3.16 Å", "Y2": "12 Fe (3 at 3.01, 6 at 3.05 and 3 at 3.06 Å) and 4 Y (3 at 3.15 and 1 at 3.16 Å)", "Y3": "12 Fe (3 at 3.01, 6 at 3.04 and 3 at 3.08 Å), 1 Hf at 3.14 Å and 3 Y at 3.15 Å", "Hf": "12 Fe (3 at 2.95, 6 at 2.99 and 3 at 3.01 Å) and 4 Y at 3.14 Å", "Fe1": "6 Fe (3 at 2.53 and 3 at 2.54 Å), 3 Hf at 3.01 Å and 3 Y at 3.01 Å [icosahedron]", "Fe2": "6 Fe at 2.61 Å and 6 Y at 3.01 Å [icosahedron]", "Fe3": "6 Fe at 2.53 to 2.61 Å, 4 Y (1 at 2.96, 2 at 3.04 and 1 at 3.06 Å) and 2 Hf at 2.99 Å [icosahedron]", "Fe4": "6 Fe (3 at 2.54, 2 at 2.60 and 1 at 2.61 Å), 1 Hf at 2.95 Å and 5 Y (2 at 2.99, 2 at 3.05 and 1 at 3.08 Å) [icosahedron]"}, "lowest_mixture_of_other_formulas": [{"formula": "Y6Fe23", "space_group": "Fm-3m", "share_of_atoms": 0.63, "formation_energy_eV_per_atom": -0.017, "structure_is_from": "the Materials Project"}, {"formula": "HfFe2", "space_group": "Fd-3m", "share_of_atoms": 0.25, "formation_energy_eV_per_atom": -0.256, "structure_is_from": "the Materials Project"}, {"formula": "Y", "share_of_atoms": 0.12}], "energy_above_that_mixture_meV_per_atom": 55}, "structure": {"cell": {"a": 5.138, "c": 25.204}, "sites": [["Y", "3a", 0, 0, 0], ["Y", "3a", 0, 0, 0.1253], ["Y", "3a", 0, 0, 0.5005], ["Hf", "3a", 0, 0, 0.6253], ["Fe", "3a", 0, 0, 0.3123], ["Fe", "3a", 0, 0, 0.8127], ["Fe", "9b", 0.1658, 0.8342, 0.8981], ["Fe", "9b", 0.1685, 0.8315, 0.3937]], "relaxed_in": "r²SCAN", "before_relaxation": {"source": "a calculated one from the Alexandria database", "space_group": "R3m", "cell": {"a": 5.093, "c": 24.961}, "sites": [["Y", "3a", 0, 0, 0], ["Y", "3a", 0, 0, 0.1253], ["Y", "3a", 0, 0, 0.5007], ["Hf", "3a", 0, 0, 0.625], ["Fe", "3a", 0, 0, 0.3122], ["Fe", "3a", 0, 0, 0.8128], ["Fe", "9b", 0.1659, 0.8341, 0.8982], ["Fe", "9b", 0.1686, 0.8314, 0.3937]]}}, "run_times": {"relaxation_and_ground_state": ["The learned potential PET-OMat, first guess at the structure, which DFT may not use (12 atoms): 11 s on 4 vCPUs (AMD EPYC).", "r²SCAN single point, 2 runs (12 atoms, spin-polarised): 40 s (64 k-points) and 73 s (256 k-points, light settings) on 4 vCPUs (AMD EPYC).", "r²SCAN relaxation, 5 runs (spin-polarised): from 26 s (12 atoms, 256 k-points, 6 steps) to 87 s (12 atoms, 242 k-points, 7 steps) on 16 vCPUs (AMD EPYC), summing to 4.5 min.", "r²SCAN single point, 9 runs (12 atoms, 256 k-points, light settings): from 19 s to 64 s (spin-polarised) on 4 vCPUs (AMD EPYC), summing to 6.1 min.", "r²SCAN single point, 14 runs (spin-polarised): from 20 s (24 atoms, 128 k-points, light settings) to 2.0 min (24 atoms, 240 k-points) on 16 vCPUs (AMD EPYC), summing to 9.6 min.", "r²SCAN single point with band energies (12 atoms, 500 k-points, bands at 150 k-points, spin-polarised): 50 s on 16 vCPUs (AMD EPYC).", "r²SCAN single point with density of states (12 atoms, 108 k-points, 864-point k-mesh for the density of states, spin-polarised): 27 s on 16 vCPUs (AMD EPYC).", "r²SCAN+SOC single point with density of states (12 atoms, 108 k-points, 864-point k-mesh for the density of states): 60 s on 16 vCPUs (AMD EPYC).", "Together these used 4.9 vCPU-hours."]}}